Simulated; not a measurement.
{"material": "amorphous Si₀.₆La₀.₄O₁.₈ on monolayer MoS₂", "family": "amorphous insulators on monolayer channels", "design": {"channel": "MoS2", "host": "Si", "guest": "La", "share": 0.4, "nitrogen": 0}, "what": "one periodic stack of amorphous Si₀.₆La₀.₄O₁.₈ and monolayer MoS₂, with two interfaces", "formula": "La16Mo12H8O76S24Si24", "method": "A stack is periodic, with one perfect trigonal prismatic sheet of 12 formula units between the two faces of a film of the insulator. The film was melted and quenched alone by the learned potential PET-MAD, with every mass set to 25 u, and four hydrogens on each face, which extra anions balance (two H₂O in an oxide). Restraints kept it within 21 Å, the anions apart, and each hydrogen on an anion near its face. That potential, with D3's dispersion, laid the sheet on the film and set the stack's height. Then r²SCAN+rVV10 relaxed its atoms for up to about eight steps at Γ, and r²SCAN at one other k-point lined up the sheet and the film's middle by the potentials at their atoms. The insulator's edges are medians over 6 cells of the glass alone, which PET-MAD quenched and r²SCAN relaxed. They are from PBE0 with 1/ε∞ of exact exchange, in one snapshot of PET-MAD's zero-point and 300 K vibrations. The sheet is cut from the 2H crystal, as r²SCAN+rVV10 relaxes that. Its edges are the free sheet's in HSE06, each moved as spin–orbit coupling moves r²SCAN's. The code is our DFT code, but for the crystal, the spin–orbit shifts and the glass's ε∞, which are VASP's.", "check_against_measurements": {"summary": "This method failed its check, against 20 barriers for holes by photoemission on MoS₂ and WS₂ of one or more layers. A change of insulator was 1.31 eV off (root mean square), where 0.5 was allowed and predicting no change gives 1.28. The values were 1.0 eV off, and the worst, one each of TiO₂ and ZnO, 2.5 eV. Three changes of channel on silica were 0.95 eV off, against 0.57. Six conduction edges by internal photoemission were from 0.4 eV too low to 1.4 eV too high. These figures are from before hydrogen was tethered to the anions in the melt. The channel's gap, which the barrier for electrons subtracts, is unchecked, as are the density, the permittivity and the bonds.", "properties": {}}, "caveats": ["The barriers rest on the dipoles of the film's faces, which the potential and the assumed amount of hydrogen set, and the standard errors leave that out. The potential feels no long-range field, and nothing keeps a film unpolarised. So a stack's barriers are for the film's middle, between faces whose own can differ by 2 eV. An insulator that is grown on a sheet may meet it quite differently, and its screening of the sheet's gap isn't included.", "A stack has a gap if r²SCAN gives it over 0.3 eV at its one k-point. The others are averaged in, and the mean is unsound if they are the majority.", "By our own rule, a cell is partly crystallised if its cations' strongest Bragg peak is over half a perfect crystal's. Glassy ones have 0.15 to 0.4 of it, and some lie between.", "The hybrid's gaps of these glasses can miss those of real films by about 2 eV either way. Silica's is 9.9 eV against a measured 8.9 (Afanas'ev and Stesmans, 2000).", "The quick quench leaves defects in some films, such as molecules of water, or silicon with under four anions."], "against_photoemission": "This very pair wasn't compared. In the check's SiO₂ on monolayer MoS₂, the insulator's conduction edge over the channel's valence edge is 1.41 eV above one group's measured value. In the check's SiO₂ on multilayer MoS₂, the insulator's conduction edge over the channel's valence edge is 0.97 eV above one group's measured value. This design may miss by another amount.", "this_stack": {"electron_barrier_ev": 3.47, "hole_barrier_ev": 1.796, "r2scan_gap_at_one_k_point_ev": 2.113}, "mean_of_all_stacks": {"electron_barrier_ev": 3.335, "hole_barrier_ev": 1.93, "percent_with_a_gap": 100.0}, "partly_crystallised": false, "strongest_bragg_peak_of_the_cations": 0.227, "closest_pair_across_without_hydrogen": {"atoms": "S–O", "angstrom": 2.89}, "hydrogens_on_no_anion": 0, "oxygens_with_two_or_more_hydrogens": 1, "silicons_with_under_four_anions": 0, "quench_ps": 14.7, "structure_from_learned_potential": {"lattice_angstrom": [[11.0, 0.0, 0.0], [-5.5, 9.526, 0.0], [0.0, 0.0, 26.492]], "sites_fractional": [["Mo", 0.1935, 0.6777, 0.0505], ["S", 0.8624, 0.3457, 0.9915], ["S", 0.8607, 0.3442, 0.1089], ["Mo", 0.3617, 0.0111, 0.0501], ["S", 0.0278, 0.678, 0.992], ["S", 0.0277, 0.678, 0.1094], ["Mo", 0.1942, 0.1778, 0.051], ["S", 0.8614, 0.844, 0.9919], ["S", 0.8613, 0.8443, 0.1092], ["Mo", 0.3607, 0.5113, 0.0508], ["S", 0.0283, 0.1783, 0.9921], ["S", 0.0271, 0.1782, 0.1094], ["Mo", 0.5276, 0.8439, 0.0499], ["S", 0.194, 0.5113, 0.992], ["S", 0.1935, 0.5116, 0.1094], ["Mo", 0.5283, 0.3443, 0.0504], ["S", 0.1938, 0.0113, 0.992], ["S", 0.195, 0.011, 0.1093], ["Mo", 0.6948, 0.6785, 0.0506], ["S", 0.3598, 0.3442, 0.9924], ["S", 0.3617, 0.3449, 0.1096], ["Mo", 0.8613, 0.0104, 0.0504], ["S", 0.5276, 0.6768, 0.9918], ["S", 0.5284, 0.6791, 0.1088], ["Mo", 0.6961, 0.1785, 0.0494], ["S", 0.3601, 0.8437, 0.9915], ["S", 0.3614, 0.8447, 0.1088], ["Mo", 0.8622, 0.5112, 0.0507], ["S", 0.5283, 0.1778, 0.9912], ["S", 0.5315, 0.1782, 0.1076], ["Mo", 0.0274, 0.8437, 0.0506], ["S", 0.6961, 0.5128, 0.9927], ["S", 0.6947, 0.5112, 0.1092], ["Mo", 0.0272, 0.3448, 0.0506], ["S", 0.6951, 0.0104, 0.9913], ["S", 0.6942, 0.0116, 0.1084], ["Si", 0.964, 0.8079, 0.5118], ["La", 0.6017, 0.7065, 0.7847], ["O", 0.4767, 0.7573, 0.6408], ["O", 0.0719, 0.7598, 0.4907], ["La", 0.4667, 0.5231, 0.6503], ["O", 0.6563, 0.4383, 0.4591], ["Si", 0.3839, 0.1746, 0.6753], ["La", 0.0253, 0.0341, 0.6755], ["O", 0.6289, 0.8546, 0.5161], ["O", 0.4701, 0.6175, 0.2225], ["O", 0.3575, 0.5717, 0.4476], ["O", 0.1802, 0.1154, 0.2481], ["Si", 0.4342, 0.4986, 0.2633], ["La", 0.8521, 0.4278, 0.8093], ["O", 0.1434, 0.2303, 0.4404], ["Si", 0.5836, 0.5474, 0.3597], ["O", 0.7962, 0.5796, 0.6445], ["O", 0.9364, 0.0767, 0.2903], ["Si", 0.8009, 0.693, 0.6037], ["O", 0.8311, 0.7505, 0.4735], ["O", 0.6687, 0.2946, 0.3792], ["O", 0.3623, 0.7773, 0.5057], ["O", 0.6649, 0.6195, 0.7155], ["O", 0.2506, 0.7358, 0.4213], ["Si", 0.1074, 0.8064, 0.2882], ["O", 0.2347, 0.4299, 0.6223], ["Si", 0.1316, 0.4506, 0.6612], ["O", 0.9167, 0.0293, 0.387], ["O", 0.0334, 0.3793, 0.8037], ["O", 0.9802, 0.4083, 0.6399], ["O", 0.4604, 0.2987, 0.8027], ["O", 0.4501, 0.2878, 0.627], ["Si", 0.3135, 0.2244, 0.7719], ["Si", 0.1405, 0.6778, 0.375], ["O", 0.9776, 0.6161, 0.3937], ["O", 0.7658, 0.2086, 0.743], ["Si", 0.5447, 0.4386, 0.8404], ["O", 0.6614, 0.2189, 0.8457], ["Si", 0.4531, 0.2857, 0.5643], ["La", 0.8997, 0.5022, 0.4851], ["La", 0.1662, 0.8166, 0.75], ["O", 0.2249, 0.903, 0.2454], ["O", 0.2003, 0.8201, 0.3393], ["O", 0.5335, 0.0394, 0.5213], ["O", 0.2098, 0.6186, 0.68], ["La", 0.7577, 0.3155, 0.6639], ["O", 0.4337, 0.4147, 0.5467], ["O", 0.995, 0.6504, 0.2772], ["Si", 0.5265, 0.9027, 0.4918], ["O", 0.725, 0.5653, 0.3354], ["O", 0.2075, 0.275, 0.7911], ["O", 0.6038, 0.2949, 0.5541], ["O", 0.8008, 0.2703, 0.5087], ["O", 0.3396, 0.8636, 0.8201], ["O", 0.9671, 0.281, 0.3524], ["O", 0.9547, 0.1264, 0.7606], ["O", 0.4832, 0.3924, 0.3856], ["O", 0.6989, 0.143, 0.598], ["O", 0.3878, 0.8614, 0.719], ["O", 0.0519, 0.6597, 0.8162], ["O", 0.6457, 0.6559, 0.5856], ["La", 0.701, 0.9259, 0.6057], ["O", 0.2598, 0.0586, 0.7718], ["O", 0.6839, 0.3026, 0.2612], ["O", 0.5335, 0.3572, 0.8937], ["O", 0.4706, 0.5572, 0.3214], ["O", 0.1175, 0.5198, 0.4854], ["O", 0.8922, 0.6855, 0.5571], ["O", 0.4263, 0.6343, 0.7255], ["O", 0.6323, 0.6708, 0.4008], ["O", 0.9952, 0.1247, 0.6034], ["Si", 0.0857, 0.0972, 0.4044], ["O", 0.7041, 0.5343, 0.8212], ["O", 0.1061, 0.968, 0.4183], ["Si", 0.5304, 0.2714, 0.2528], ["Si", 0.5659, 0.3212, 0.4169], ["Si", 0.0801, 0.2944, 0.7691], ["O", 0.9467, 0.7816, 0.7178], ["La", 0.2259, 0.4136, 0.3738], ["La", 0.5169, 0.0463, 0.3647], ["Si", 0.0758, 0.0649, 0.2963], ["O", 0.8334, 0.5013, 0.7284], ["O", 0.0481, 0.9714, 0.5235], ["La", 0.8761, 0.7711, 0.387], ["La", 0.2735, 0.9797, 0.4835], ["O", 0.1595, 0.1577, 0.3467], ["Si", 0.3022, 0.0718, 0.245], ["O", 0.1454, 0.5548, 0.3451], ["O", 0.3175, 0.1477, 0.5441], ["O", 0.4259, 0.169, 0.2056], ["O", 0.4447, 0.1621, 0.4306], ["O", 0.5365, 0.9391, 0.4333], ["Si", 0.3801, 0.7286, 0.6912], ["Si", 0.875, 0.115, 0.343], ["O", 0.6737, 0.9566, 0.78], ["La", 0.5173, 0.067, 0.7813], ["Si", 0.8142, 0.6275, 0.7062], ["La", 0.135, 0.2274, 0.5437], ["La", 0.8601, 0.4336, 0.3202], ["La", 0.5774, 0.6126, 0.49], ["O", 0.8674, 0.8474, 0.6261], ["O", 0.7057, 0.8681, 0.2219], ["Si", 0.6661, 0.1874, 0.5438], ["O", 0.7119, 0.0529, 0.3361], ["O", 0.2403, 0.0353, 0.6629], ["O", 0.4733, 0.535, 0.8384], ["O", 0.7844, 0.0127, 0.6873], ["O", 0.3473, 0.2768, 0.7119], ["Si", 0.2682, 0.643, 0.4676], ["Si", 0.791, 0.0738, 0.7435], ["O", 0.5089, 0.4067, 0.2531], ["O", 0.4132, 0.144, 0.2938], ["O", 0.1166, 0.3508, 0.7106], ["O", 0.5152, 0.17, 0.6992], ["O", 0.2628, 0.3996, 0.2703], ["O", 0.0303, 0.8997, 0.305], ["H", 0.5578, 0.7089, 0.2235], ["H", 0.2073, 0.349, 0.2416], ["H", 0.7581, 0.9351, 0.2483], ["H", 0.714, 0.9233, 0.1925], ["H", 0.5818, 0.4163, 0.9222], ["H", 0.614, 0.2391, 0.8727], ["H", 0.1284, 0.6561, 0.8327], ["H", 0.3123, 0.8666, 0.8544]]}, "structure_after_r2scan": {"lattice_angstrom": [[11.0, 0.0, 0.0], [-5.5, 9.526, 0.0], [0.0, 0.0, 26.492]], "sites_fractional": [["Mo", 0.2652, 0.7355, 0.0527], ["S", 0.9328, 0.4023, 0.9932], ["S", 0.9322, 0.4025, 0.1114], ["Mo", 0.4322, 0.069, 0.0526], ["S", 0.0987, 0.7348, 0.9932], ["S", 0.0978, 0.7352, 0.1113], ["Mo", 0.265, 0.2353, 0.0526], ["S", 0.9313, 0.9019, 0.9931], ["S", 0.9321, 0.9017, 0.1111], ["Mo", 0.4319, 0.5695, 0.0533], ["S", 0.0991, 0.2357, 0.9936], ["S", 0.0984, 0.2354, 0.1116], ["Mo", 0.5987, 0.9024, 0.0527], ["S", 0.2659, 0.5693, 0.9939], ["S", 0.2647, 0.569, 0.112], ["Mo", 0.5991, 0.4023, 0.0528], ["S", 0.2655, 0.0691, 0.9934], ["S", 0.2628, 0.0666, 0.1106], ["Mo", 0.7649, 0.7353, 0.0523], ["S", 0.4323, 0.4046, 0.9947], ["S", 0.4318, 0.4017, 0.1121], ["Mo", 0.9322, 0.0687, 0.0524], ["S", 0.5977, 0.7353, 0.9937], ["S", 0.5995, 0.7361, 0.1115], ["Mo", 0.7663, 0.2357, 0.0523], ["S", 0.432, 0.9023, 0.9938], ["S", 0.4319, 0.9025, 0.1118], ["Mo", 0.9317, 0.5686, 0.0522], ["S", 0.5992, 0.2354, 0.9937], ["S", 0.6007, 0.2358, 0.1109], ["Mo", 0.0978, 0.9013, 0.0518], ["S", 0.7645, 0.5683, 0.9934], ["S", 0.7658, 0.5692, 0.1115], ["Mo", 0.0991, 0.4025, 0.0526], ["S", 0.7653, 0.0684, 0.9935], ["S", 0.7661, 0.0691, 0.1117], ["Si", 0.9554, 0.7842, 0.5132], ["La", 0.5607, 0.6605, 0.7888], ["O", 0.4413, 0.7357, 0.6479], ["O", 0.0646, 0.737, 0.4932], ["La", 0.4418, 0.5129, 0.6491], ["O", 0.6513, 0.4225, 0.4567], ["Si", 0.3536, 0.1721, 0.6665], ["La", 0.9909, 0.0036, 0.6842], ["O", 0.6188, 0.8436, 0.5175], ["O", 0.4528, 0.6013, 0.2209], ["O", 0.372, 0.5903, 0.4414], ["O", 0.1884, 0.1203, 0.2459], ["Si", 0.4209, 0.4861, 0.2634], ["La", 0.8045, 0.3853, 0.8124], ["O", 0.141, 0.2232, 0.4391], ["Si", 0.5801, 0.5391, 0.3574], ["O", 0.772, 0.5552, 0.6462], ["O", 0.9535, 0.0969, 0.2865], ["Si", 0.7825, 0.6716, 0.6048], ["O", 0.8305, 0.7376, 0.4718], ["O", 0.6653, 0.2854, 0.3753], ["O", 0.3567, 0.7801, 0.5003], ["O", 0.6298, 0.5864, 0.7164], ["O", 0.2603, 0.7589, 0.4144], ["Si", 0.1033, 0.8071, 0.2816], ["O", 0.1996, 0.3893, 0.6221], ["Si", 0.0913, 0.4074, 0.6595], ["O", 0.9189, 0.0288, 0.3822], ["O", 0.004, 0.3696, 0.797], ["O", 0.9427, 0.3756, 0.6381], ["O", 0.3997, 0.2366, 0.8012], ["O", 0.456, 0.2961, 0.6247], ["Si", 0.2658, 0.1922, 0.764], ["Si", 0.1441, 0.6863, 0.3694], ["O", 0.9813, 0.6254, 0.3876], ["O", 0.7144, 0.1683, 0.741], ["Si", 0.4836, 0.3765, 0.8398], ["O", 0.613, 0.1719, 0.8427], ["Si", 0.4585, 0.285, 0.5611], ["La", 0.8961, 0.4855, 0.4772], ["La", 0.1036, 0.7616, 0.7637], ["O", 0.219, 0.9015, 0.2377], ["O", 0.2008, 0.8234, 0.3314], ["O", 0.5332, 0.0384, 0.5158], ["O", 0.1719, 0.5712, 0.6815], ["La", 0.7206, 0.2902, 0.6617], ["O", 0.4363, 0.41, 0.5419], ["O", 0.9916, 0.6504, 0.2713], ["Si", 0.5275, 0.8993, 0.4892], ["O", 0.7219, 0.5586, 0.3325], ["O", 0.1669, 0.2474, 0.787], ["O", 0.6101, 0.2929, 0.5546], ["O", 0.8021, 0.262, 0.5088], ["O", 0.2722, 0.8832, 0.8284], ["O", 0.9598, 0.2815, 0.3527], ["O", 0.905, 0.0981, 0.7689], ["O", 0.4805, 0.3834, 0.383], ["O", 0.6815, 0.1235, 0.5969], ["O", 0.3223, 0.8092, 0.7281], ["O", 0.9752, 0.6295, 0.833], ["O", 0.6297, 0.6458, 0.5879], ["La", 0.6896, 0.9093, 0.6073], ["O", 0.1864, 0.0253, 0.7523], ["O", 0.6883, 0.3098, 0.2552], ["O", 0.4661, 0.2894, 0.8926], ["O", 0.4668, 0.5521, 0.3202], ["O", 0.1197, 0.5199, 0.4635], ["O", 0.8697, 0.6612, 0.5572], ["O", 0.3891, 0.601, 0.7303], ["O", 0.631, 0.6615, 0.3991], ["O", 0.9419, 0.0841, 0.6077], ["Si", 0.0864, 0.0925, 0.4023], ["O", 0.6445, 0.4733, 0.8221], ["O", 0.0985, 0.9592, 0.4183], ["Si", 0.5313, 0.269, 0.2498], ["Si", 0.5605, 0.3084, 0.4134], ["Si", 0.036, 0.2648, 0.7674], ["O", 0.9089, 0.7529, 0.7235], ["La", 0.2163, 0.4106, 0.3776], ["La", 0.5162, 0.0316, 0.3633], ["Si", 0.0831, 0.0699, 0.2941], ["O", 0.8062, 0.4769, 0.7316], ["O", 0.0422, 0.9469, 0.5275], ["La", 0.8722, 0.7705, 0.3841], ["La", 0.2667, 0.9681, 0.4822], ["O", 0.1662, 0.1533, 0.3458], ["Si", 0.3051, 0.0702, 0.2406], ["O", 0.1519, 0.5604, 0.3432], ["O", 0.3284, 0.1406, 0.5421], ["O", 0.4299, 0.1689, 0.2014], ["O", 0.4398, 0.148, 0.4267], ["O", 0.5508, 0.9305, 0.4304], ["Si", 0.3359, 0.6905, 0.6965], ["Si", 0.8784, 0.1175, 0.3389], ["O", 0.6207, 0.9162, 0.781], ["La", 0.4677, 0.0309, 0.7747], ["Si", 0.7811, 0.5985, 0.7079], ["La", 0.1188, 0.1785, 0.5585], ["La", 0.8589, 0.4361, 0.3161], ["La", 0.5758, 0.6055, 0.4876], ["O", 0.8551, 0.8228, 0.6297], ["O", 0.6831, 0.8457, 0.2398], ["Si", 0.6641, 0.1794, 0.5423], ["O", 0.7142, 0.0469, 0.3287], ["O", 0.2045, 0.0771, 0.6397], ["O", 0.419, 0.4789, 0.8389], ["O", 0.7509, 0.9719, 0.6924], ["O", 0.331, 0.2724, 0.7091], ["Si", 0.274, 0.6546, 0.4579], ["Si", 0.7441, 0.0359, 0.7465], ["O", 0.497, 0.3958, 0.2526], ["O", 0.4181, 0.1352, 0.2892], ["O", 0.0629, 0.2954, 0.7066], ["O", 0.4575, 0.1251, 0.6911], ["O", 0.2505, 0.3888, 0.2725], ["O", 0.0277, 0.901, 0.2995], ["H", 0.5374, 0.6939, 0.2252], ["H", 0.1936, 0.3305, 0.2452], ["H", 0.6757, 0.912, 0.2624], ["H", 0.7602, 0.9009, 0.2171], ["H", 0.465, 0.3355, 0.9236], ["H", 0.5639, 0.1864, 0.8704], ["H", 0.0345, 0.66, 0.8626], ["H", 0.2649, 0.9202, 0.8605]]}, "definitions": "The barrier for holes is the channel's valence edge less the insulator's, and that for electrons is the insulator's conduction edge less the channel's. By our own rule, the glass's valence edge passes over one filled level for every 20 anions, which in oxides usually puts it 0.2 to 0.7 eV under the highest, and with nitrogen can put it further. Its conduction edge passes over up to as many empty levels that are spread over fewer than ten atoms.", "run_times": ["r²SCAN and HSE06 on the channel in our DFT code, 2 runs (3 to 12 atoms): 8 to 30 s each on 16 vCPUs (AMD EPYC, Intel Xeon).", "melt, quench and vibrations of the glass with PET-MAD, 6 runs (112 atoms): 1,949 to 2,708 s each on 4 vCPUs (AMD EPYC).", "r²SCAN relaxation of the glass in our DFT code, 6 runs (112 atoms): 209 to 543 s each on 16 vCPUs (AMD EPYC).", "levels of the glass in our DFT code, once with HSE06 and twice with dielectric-dependent PBE0, 6 runs (112 atoms): 307 to 638 s each on 16 vCPUs (AMD EPYC).", "melt and quench of the film with PET-MAD, 16 runs (124 atoms): 899 to 2,274 s each on 4 vCPUs (AMD EPYC, Intel Xeon).", "relaxation of the sheet on the film with PET-MAD and D3, 16 runs (160 atoms): 466 to 1,308 s each on 4 vCPUs (AMD EPYC).", "r²SCAN+rVV10 relaxation of the stack in our DFT code, 16 runs (160 atoms): 60 to 204 s each on 16 vCPUs (AMD EPYC, Intel Xeon)."]}